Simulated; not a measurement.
{"formula": "Lu5Ir4Si10", "space_group": "P4/mbm", "property": "electric field gradients and quadrupole couplings", "method": {"name": "r²SCAN", "program": "dft", "known_error": "These runs use's own PAW data, which differ from the ground state's."}, "notes": ["The gradients are for atoms at rest. Vzz is the tensor's principal value of largest size. A coupling is the size of eQVzz/h, for the isotope's tabulated quadrupole moment Q (Stone, IAEA, INDC(NDS)-0833, 2021). A site's number counts its element's sites in the structure's order.", "Spin–orbit coupling is left out, which can move the gradients at and beside Lu and Ir. In our tests it moved some heavy elements' by next to nothing, and Bi's in Bi₂Se₃ by over half."], "caution": "Some of these results are doubtful; see the notes after them.", "values": {"sites": {"Lu1": {"Vzz_1e21_V_per_m2": 15.2, "asymmetry": 0.0, "isotope": "175Lu", "quadrupole_coupling_size_MHz": 1283, "highest_NQR_line_MHz": 275}, "Lu2": {"Vzz_1e21_V_per_m2": 8.15, "asymmetry": 0.87, "isotope": "175Lu", "quadrupole_coupling_size_MHz": 688, "highest_NQR_line_MHz": 136}, "Lu3": {"Vzz_1e21_V_per_m2": 10.6, "asymmetry": 0.26, "isotope": "175Lu", "quadrupole_coupling_size_MHz": 897, "highest_NQR_line_MHz": 191}, "Ir": {"Vzz_1e21_V_per_m2": -8.75, "asymmetry": 0.44, "Vzz_axis": "at right angles to c", "isotope": "191Ir", "quadrupole_coupling_size_MHz": 173, "highest_NQR_line_MHz": 89.1}, "Si1": {"Vzz_1e21_V_per_m2": 1.56, "asymmetry": 0.9}, "Si2": {"Vzz_1e21_V_per_m2": -4.66, "asymmetry": 0.19}, "Si3": {"Vzz_1e21_V_per_m2": 6.18, "asymmetry": 0.4}}}, "structure": {"cell": {"a": 12.487, "c": 4.179}, "sites": [["Lu", "2a", 0, 0, 0], ["Lu", "4h", 0.1153, 0.6153, 0.5], ["Lu", "4h", 0.3258, 0.8258, 0.5], ["Ir", "8i", 0.0193, 0.2451, 0], ["Si", "4g", 0.4338, 0.9338, 0], ["Si", "8i", 0.165, 0.799, 0], ["Si", "8j", 0.0044, 0.1546, 0.5]], "relaxed_in": "r²SCAN", "starting_structure": "a calculated one from the Materials Project"}, "ground_state": {"method": "r²SCAN", "program": "dft", "energy_above_hull_meV_per_atom": 0, "magnetic_order": "none"}, "notes_on_the_results": {"notes": ["By Löwdin's projections in the DFT code, Ir's d orbitals hold 8.08 electrons, and dxy + dx²−y² − (dxz + dyz)/2 − dz² is −0.02, with z along the axis of Vzz. These counts move charge from anions to cations, so they compare only between sites with like neighbours, and to about 0.03 electron. A positive imbalance makes Vzz more positive, but uneven p orbitals, which aren't counted, often outweigh it.", "The gradient at Ir is less sure than the known error says.", "At Lu1, Lu2, Lu3, Si1, Si2 and Si3, a coarser mesh of k-points may change the gradient by up to a quarter, or by 0.04 × 10²¹ V/m² where it is small.", "Where the asymmetry is near 1, Vzz's sign and axis say little."]}, "run_times": {"this_property": ["r²SCAN single point with electric field gradients (38 atoms, 144 k-points): 3.5 min on 4 vCPUs (Intel Xeon).", "r²SCAN single point with electric field gradients on a coarser k-mesh as a check (38 atoms, 80 k-points): 48 s on 4 vCPUs (Intel Xeon).", "r²SCAN single point (38 atoms, 144 k-points): 88 s on 16 vCPUs (Intel Xeon).", "Together these used 40 vCPU-minutes."]}}